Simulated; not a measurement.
{"material": "amorphous In₅₆Sn₂₅Zn₁₄Ga₅ oxide", "family": "amorphous oxide semiconductors", "design": {"base": "In", "second": "Sn", "second_percent": 25, "third": "Zn", "third_percent": 14, "fourth": "Ga", "fourth_percent": 5}, "nominal_atomic_percent": {"Ga": 1.96, "In": 21.92, "O": 60.86, "Sn": 9.78, "Zn": 5.48}, "method": "One cell of this glass, which learned potentials quenched from the melt and DFT then relaxed. One cell's values scatter about the glass's. Springs kept the hot anions from pairing. So fast a quench leaves more disorder than a real glass has, and the composition may really crystallise or unmix. VASP then calculated the cells in r²SCAN+rVV10 at one k-point, without spin. A cell counts as relaxed if no force is over 0.15 eV/Å. A learned potential proposes how the ions follow a strain or a field, and directions in which it slides are pinned. That can leave one cell's modulus a fifth too high. The moduli are Voigt's averages, an upper bound. Neighbours are counted within 1.32 times the cation's usual distance to its three nearest anions, and their means are over the cations. The mean bond length averages each kind of bond's median. The formation energy is from the elements' crystals and molecules, whose runs had their own cutoff and k-meshes, with no correction. The electrons' responses are plain r²SCAN's. ε∞ is from our DFT code, by perturbation theory on a 3×3×3 mesh, with the cells as VASP had relaxed them. The ions' part of κ is VASP's, with Born charges from a finite field at one k-point. The spectrum is VASP's, of independent electrons on a 3×3×3 mesh, with the empty bands raised by HSE06's shift. Tauc's line is fitted where α is 30,000 to 200,000 per cm, and no gap is given where it ends well below the cells' lowest transitions. The index is at 633 nm, from our DFT code's ε∞, with that spectrum's dispersion.", "check_against_measurements": {"summary": "Against measurements on dense films and bulk glasses of oxides and oxynitrides, this method's mean error, and its root-mean-square error in a change, were: density 1% low and 5% (45 cases); Young's modulus 18% low and 21% (29 cases); index 1% high and 3% (34 cases); dielectric constant κ 3% low and 37% (76 cases); Tauc gap 13% low and 23% (31 cases, and 1 with no value). Over amorphous materials of all sorts, they were 1% high and 2% for 50 bond lengths, and 1% high and 13% for 53 coordination numbers. No formation energy or thermal conductivity was compared. Those cases had ε∞ from VASP's finite field at one k-point, so the index and κ with our DFT code's ε∞ haven't been compared with measurements.", "properties": {"density": {"bar": "met", "least_change_taken_as_resolved": "12%"}, "Young's modulus": {"bar": "missed, with an error in a change of 21% (23% among films), against a bar of 11% and 64% for predicting no change", "least_change_taken_as_resolved": "26%"}, "refractive index": {"bar": "missed, with an error in a change of 4.1% among films, against a bar of 3.5% and 19% for predicting no change", "least_change_taken_as_resolved": "7%"}, "dielectric constant κ": {"bar": "missed, with an error in a change of 37% (45% among films), against a bar of 15% and 90% for predicting no change", "least_change_taken_as_resolved": "57%"}, "mean bond length": {"bar": "missed, with an error in a change of 2.7% among films, against a bar of 2% and 22% for predicting no change", "least_change_taken_as_resolved": "4%"}, "mean coordination number": {"bar": "missed, with an error in a change of 13% (15% among films), against a bar of 10% and 69% for predicting no change", "least_change_taken_as_resolved": "17%"}}}, "atoms_in_the_cell": {"Ga": 2, "In": 22, "O": 61, "Sn": 10, "Zn": 5}, "density_g_per_cm3": 6.482, "youngs_modulus_gpa": 107.178, "mean_coordination": 5.487, "mean_bond_length_angstrom": 2.108, "formation_energy_ev_per_atom": -1.769, "static_dielectric_constant": 14.817, "refractive_index": 2.133, "bulk_modulus_gpa": 102.795, "shear_modulus_gpa": 40.407, "electronic_dielectric_constant": 4.293, "hse06_gap_between_levels_at_gamma_ev": 2.193, "failures": [], "structure_from_the_learned_potential": {"cubic_cell_side_angstrom": 10.989, "positions_angstrom": {"Ga": [[8.929, 0.2, 10.897], [5.333, 6.008, 6.443]], "In": [[8.878, 4.107, 10.196], [3.496, 0.313, 10.611], [8.391, 6.709, 7.711], [1.794, 5.268, 4.68], [1.023, 1.85, 4.906], [4.038, 2.753, 6.023], [6.267, 2.508, 0.035], [9.883, 7.342, 4.982], [7.042, 0.991, 5.285], [4.509, 8.265, 9.034], [7.572, 8.49, 10.928], [6.341, 0.245, 8.471], [9.285, 4.075, 4.967], [3.652, 0.706, 3.596], [1.955, 5.969, 10.838], [3.326, 3.21, 9.377], [1.991, 0.019, 7.284], [0.638, 1.577, 10.325], [5.793, 3.834, 3.501], [1.934, 7.653, 7.056], [9.018, 2.064, 2.404], [9.594, 1.766, 7.554]], "O": [[5.564, 7.204, 5.026], [3.718, 4.696, 3.408], [10.539, 2.811, 3.711], [10.03, 0.206, 9.309], [0.138, 0.63, 6.513], [6.64, 5.573, 7.726], [10.822, 5.589, 3.896], [2.138, 3.567, 5.749], [4.15, 0.139, 1.666], [5.782, 1.607, 6.977], [4.966, 1.533, 9.736], [2.54, 2.316, 0.206], [1.501, 10.581, 0.133], [4.087, 7.122, 7.239], [1.71, 4.585, 9.279], [5.061, 2.975, 1.664], [1.501, 10.909, 3.731], [6.674, 9.01, 1.841], [2.928, 9.318, 6.092], [2.719, 7.076, 4.396], [10.432, 2.926, 9.213], [7.551, 2.808, 9.033], [3.921, 9.398, 3.664], [0.43, 9.011, 8.167], [8.74, 5.839, 5.815], [1.576, 4.828, 1.522], [8.889, 8.416, 6.521], [9.676, 5.43, 8.784], [8.218, 0.167, 7.252], [10.589, 3.345, 6.511], [7.361, 10.482, 10.075], [0.575, 8.398, 5.493], [4.115, 7.269, 1.542], [6.157, 5.728, 2.446], [5.257, 1.936, 4.343], [5.532, 9.473, 7.618], [2.858, 9.949, 8.871], [7.974, 1.621, 0.655], [9.149, 8.328, 3.344], [2.086, 1.58, 8.747], [8.647, 8.234, 9.128], [2.34, 2.287, 3.114], [3.851, 4.831, 0.006], [4.532, 3.821, 7.861], [7.904, 3.759, 3.339], [8.287, 0.567, 3.668], [8.03, 2.77, 6.187], [9.346, 9.56, 0.708], [10.476, 1.062, 1.059], [8.715, 6.797, 0.928], [5.571, 4.337, 5.621], [0.464, 7.509, 0.054], [9.526, 3.986, 1.175], [0.912, 5.928, 6.686], [2.522, 7.413, 9.397], [0.86, 8.773, 2.38], [6.312, 10.068, 4.829], [6.934, 4.547, 0.089], [2.98, 0.993, 5.698], [6.003, 7.207, 10.19], [4.573, 9.482, 10.718]], "Sn": [[4.927, 8.978, 5.718], [6.555, 3.521, 7.435], [1.899, 8.932, 4.135], [0.277, 4.51, 7.943], [3.114, 3.533, 1.785], [5.449, 5.905, 0.583], [9.452, 9.658, 7.957], [4.733, 9.206, 1.708], [10.156, 7.99, 1.628], [1.341, 8.984, 9.945]], "Zn": [[7.716, 9.682, 3.37], [8.065, 5.229, 1.905], [4.416, 6.581, 3.439], [0.668, 10.792, 1.979], [10.963, 4.326, 2.386]]}}, "structure_relaxed_by_dft": {"cubic_cell_side_angstrom": 10.972, "positions_angstrom": {"Ga": [[8.914, 0.195, 10.882], [5.314, 5.993, 6.44]], "In": [[8.855, 4.113, 10.177], [3.494, 0.311, 10.594], [8.367, 6.714, 7.698], [1.787, 5.238, 4.664], [1.012, 1.84, 4.903], [4.028, 2.742, 6.018], [6.243, 2.494, 0.044], [9.871, 7.334, 4.981], [7.039, 0.999, 5.269], [4.507, 8.239, 9.013], [7.568, 8.47, 10.895], [6.33, 0.241, 8.453], [9.273, 4.076, 4.963], [3.653, 0.699, 3.588], [1.974, 5.978, 10.842], [3.316, 3.214, 9.358], [1.977, 0.016, 7.273], [0.637, 1.576, 10.308], [5.783, 3.832, 3.5], [1.941, 7.627, 7.035], [9.015, 2.069, 2.392], [9.564, 1.777, 7.558]], "O": [[5.545, 7.199, 5.025], [3.699, 4.685, 3.413], [10.527, 2.819, 3.708], [10.026, 0.203, 9.291], [0.112, 0.614, 6.509], [6.631, 5.561, 7.723], [10.797, 5.597, 3.887], [2.13, 3.55, 5.749], [4.167, 0.147, 1.659], [5.765, 1.601, 6.962], [4.954, 1.534, 9.712], [2.532, 2.31, 0.203], [1.506, 10.561, 0.14], [4.054, 7.068, 7.258], [1.708, 4.597, 9.275], [5.05, 2.968, 1.675], [1.495, 10.883, 3.726], [6.669, 8.982, 1.83], [2.936, 9.305, 6.08], [2.701, 7.057, 4.415], [10.413, 2.93, 9.211], [7.554, 2.785, 9.007], [3.916, 9.363, 3.644], [0.435, 8.986, 8.148], [8.72, 5.832, 5.816], [1.578, 4.83, 1.53], [8.851, 8.423, 6.485], [9.651, 5.429, 8.761], [8.197, 0.173, 7.237], [10.57, 3.337, 6.505], [7.334, 10.464, 10.067], [0.566, 8.41, 5.502], [4.089, 7.253, 1.524], [6.137, 5.728, 2.451], [5.25, 1.931, 4.332], [5.54, 9.438, 7.595], [2.855, 9.945, 8.857], [7.948, 1.614, 0.661], [9.141, 8.308, 3.335], [2.067, 1.602, 8.707], [8.654, 8.238, 9.102], [2.328, 2.275, 3.113], [3.851, 4.814, 0.006], [4.526, 3.827, 7.851], [7.891, 3.752, 3.333], [8.296, 0.571, 3.659], [8.013, 2.776, 6.169], [9.334, 9.532, 0.718], [10.456, 1.053, 1.058], [8.701, 6.763, 0.918], [5.558, 4.328, 5.606], [0.455, 7.492, 0.051], [9.517, 3.958, 1.158], [0.9, 5.913, 6.667], [2.531, 7.413, 9.408], [0.875, 8.73, 2.378], [6.303, 10.071, 4.789], [6.915, 4.532, 0.084], [2.972, 0.982, 5.687], [6.009, 7.184, 10.158], [4.565, 9.456, 10.695]], "Sn": [[4.928, 8.987, 5.688], [6.545, 3.514, 7.425], [1.894, 8.914, 4.135], [0.277, 4.504, 7.938], [3.102, 3.521, 1.787], [5.444, 5.896, 0.58], [9.455, 9.655, 7.909], [4.732, 9.19, 1.7], [10.144, 7.954, 1.629], [1.331, 8.97, 9.93]], "Zn": [[7.73, 9.674, 3.345], [8.054, 5.222, 1.923], [4.394, 6.576, 3.434], [0.664, 10.76, 1.977], [10.932, 4.341, 2.368]]}}, "run_times": ["r²SCAN response to a field in our DFT code, 4 runs (99 to 102 atoms): 29 to 33 s each on one H100."]}